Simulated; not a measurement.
{"film": "amorphous In–Ga–Zn oxide (In:Ga:Zn = 1:4:1)", "defect": "one added H", "method": "Plane-wave PAW DFT in VASP 6.6.1, with the potentials In_d, Ga_d_GW, Zn, O and H, at 450 eV, in a periodic amorphous cell of about 72 metal atoms, made self-consistent at the one k-point (¼, ¼, ¼). Each run begins with a rough one in PBEsol, which in a charged cell gives a BRMIX warning, as it starts from neutral atoms. Every run is a single point at a structure that r²SCAN relaxed in our DFT code, in a cell that a learned potential had quenched. A defect's structure is a minimum from a search about one site. It needn't be the lowest there, nor its charge the stable one. The cell has one defect for about 100 O, and a uniform background cancels any charge. Its O are matched to the perfect film's by the least movement, which also names any vacant site, and a distance from the defect is from the nearest of that site and its H. r²SCAN and LAK are meta-GGAs, and HSE06 is a screened hybrid. A quadrupole coupling, as NMR sees it, is C_Q = eQV_zz/h, where V_zz is the largest principal value in size of the electric field gradient at the nucleus, with the atoms at rest and no spin. η is that tensor's asymmetry, from 0 to 1, and near 1 the sign of C_Q means little. Q is 2.85783 for ²H, −25.58 for ¹⁷O, 772 for ¹¹⁵In, 107 for ⁷¹Ga and 122 for ⁶⁷Zn, in mb (Pyykkö, Mol. Phys. 116, 1328, 2018), the last good to 8%. The cores are frozen, so their polarisation is left out. The atoms described are any H, any hydroxyl's O, the nearest metal to any H on metal and, where electrons are trapped, the nearby metal or pair of metals whose spheres gain most s electrons in r²SCAN. Beside an H, those must also match the metals that hold the electrons in our DFT code. If that leaves no O or no metal, the most changed one is added, which is that within 4 Å whose 1s level the defect moves most, up or down. In, Ga and Zn count as bonded to O within 2.65, 2.35 and 2.5 Å, and to H within 2.45, 2.2 and 2.25, and H to O within 1.3.", "film's_making": "The film is modelled by 8 cubic, periodic and stoichiometric cells of 174 atoms, with no surface and no hydrogen of their own. A learned potential cooled each from a melt, at 10 K/ps from 1,900 to 700 K, at no pressure. r²SCAN relaxed the cells to zero pressure, though a cube keeps a shear stress of about 1 GPa, and aged them: it put a vacancy (neutral, and +2) or a proton at each O, or a hydride beside each metal atom, relaxed, undid that and relaxed again, and kept any form that was over 0.04 eV lower with no O–O or metal–metal bond. A wider search can still find lower ones. A sputtered or ALD film isn't made so, and its structure may differ.", "known_errors": "Against PySCF's r²SCAN with all electrons in 11 small molecules, the gradients at In, Ga and Zn were on average 10 to 12% too small with the usual potentials, and 2 to 4% with semicore ones, which free the next s and p shells. With either they were about 4% too small at O, and 3% too large at H. In four cells of amorphous InGaZnO₄, semicore potentials raised In's by 10%, Ga's by 9% and Zn's by 4%. No value here is corrected for that. In five defects' cells with the usual potentials, a cutoff of 600 eV or four k-points moved an element's in r²SCAN by under 1% on average. No larger cell was tried, and no second code has repeated a film.", "lab_check": "Against seven measured couplings of Zn, Ga and O in crystalline oxides and hydroxides, r²SCAN's median miss was 20%, which misses our bar of 15%, LAK's 20% and HSE06's 18%. r²SCAN's were 20 to 26% too small at three Ga, 43% at the one Zn, and up to 17% too large at three O. With semicore potentials, which we tried afterwards, its median miss was 18%. We found none at In or H, or in a film.", "series": "Quadrupole couplings: added H atoms in amorphous In–Ga–Zn oxide (In:Ga:Zn = 1:4:1)", "cell": {"name": "cell 4, site 112", "atoms_with_no_defect": "In12 Ga48 Zn12 O102", "side_Å": 12.87, "film's_density_g/cm³": 5.53}, "charge": "+1", "hydrogen_is": "a hydroxyl", "atoms_within_4_Å_of_the_defect_or_described_below,_by_their_numbers_in_this_cell,_xyz_in_Å": "H 174: 0.00 0.00 0.00; O 124: -0.05 0.24 -0.94; Zn 68: -0.44 2.21 -0.85; O 106: -1.71 -1.55 0.85; In 7: 2.10 0.14 -1.65; In 10: -2.03 -1.44 -1.25; O 135: -1.67 2.26 0.86; Zn 69: -2.34 0.54 1.71; O 163: 2.58 1.75 -0.26; O 112: -0.90 0.43 3.04; O 167: -0.24 -3.14 -0.57; Ga 50: -0.39 -2.90 1.36; O 131: 1.38 -2.62 1.81; O 103: 2.90 -0.33 1.91; O 73: 1.62 -1.82 -2.52; O 173: -3.15 0.77 -1.34; Ga 37: 2.93 -1.98 0.94; O 134: 3.53 -0.88 -0.51; Ga 28: 1.40 -3.28 -1.41; O 120: 0.91 3.39 -1.61", "nuclei": [{"nucleus": "²H of atom 174", "is": "a hydroxyl's H", "neighbours_(and_how_many_O_each_metal_has)": "nearest O at 0.970 and 2.46 Å; its O has Zn at 2.01 Å (4 O), In at 2.27 Å (5 O), In at 2.62 Å (7 O)", "C_Q_MHz": {"r²SCAN": 0.293, "LAK": 0.293, "HSE06": 0.294}, "η": {"r²SCAN": 0.02, "LAK": 0.02, "HSE06": 0.02}}, {"nucleus": "¹⁷O of atom 124", "is": "a hydroxyl's O", "neighbours_(and_how_many_O_each_metal_has)": "Zn at 2.01 Å (4 O), In at 2.27 Å (5 O), In at 2.62 Å (7 O); H at 0.970 Å", "from_the_defect_Å": 0.97, "in_the_perfect_film": "Zn at 1.91 Å (4 O), In at 2.11 Å (5 O), In at 2.19 Å (6 O)", "moved_from_there_Å": 0.34, "in_the_perfect_film_in_r²SCAN": {"C_Q_MHz": 5.45, "η": 0.49}, "C_Q_MHz": {"r²SCAN": -6.09, "LAK": -6.4, "HSE06": -6.07}, "η": {"r²SCAN": 0.13, "LAK": 0.13, "HSE06": 0.11}}, {"nucleus": "⁶⁷Zn of atom 68", "is": "the most changed metal within 4 Å", "neighbours": "O at 1.94, 1.98, 2.01 and 2.10 Å; nearest metal Ga at 2.90 Å", "from_the_defect_Å": 2.41, "in_the_perfect_film": "O at 1.91, 2.00, 2.00 and 2.20 Å; nearest metal Ga at 2.86 Å", "moved_from_there_Å": 0.23, "in_the_perfect_film_in_r²SCAN": {"C_Q_MHz": 31.7, "η": 0.78}, "C_Q_MHz": {"r²SCAN": 33.4, "LAK": 34.1, "HSE06": 33.5}, "η": {"r²SCAN": 0.13, "LAK": 0.13, "HSE06": 0.14}}], "other_atoms_within_4_Å": {"columns": "the atom (and its neighbours), its distance from the defect in Å, C_Q in MHz in the perfect film in r²SCAN, the same here in r²SCAN, LAK and HSE06, and η here in r²SCAN", "rows": ["O 106 (In2GaZn) 2.46 -2.98 -2.76 -2.68 -2.84 0.47", "In 7 (5 O) 2.68 -149 278 276 293 0.73", "In 10 (7 O, was 6 O) 2.78 251 -308 -306 -326 0.24", "O 135 (Ga2Zn2) 2.94 -3.97 -3.48 -3.30 -3.60 0.41", "Zn 69 (5 O, was 4 O) 2.94 20.8 33.4 34.0 33.4 0.46", "O 163 (In3) 3.13 3.83 3.47 -3.13 3.66 0.91", "O 112 (Ga2Zn) 3.20 4.85 4.76 4.34 4.98 0.55", "O 167 (In2Ga2, was InGa2) 3.20 3.25 2.55 2.34 2.65 0.73", "Ga 50 (5 O) 3.23 13.3 11.0 11.0 11.4 0.18", "O 131 (Ga2Zn) 3.47 4.92 5.04 4.79 5.16 0.33", "O 103 (InGa2) 3.49 5.16 4.89 4.45 5.13 0.67", "O 73 (InGa2) 3.51 5.12 5.19 4.87 5.40 0.18", "O 173 (In2Ga2) 3.51 1.78 1.65 1.48 1.77 0.45", "Ga 37 (5 O) 3.66 9.4 9.5 9.5 9.9 0.28", "O 134 (In2Ga) 3.67 3.69 3.45 3.31 3.58 0.19", "Ga 28 (4 O) 3.84 12.3 13.0 12.9 13.5 0.60", "O 120 (InGaZn2) 3.86 3.41 3.44 3.32 3.51 0.80"]}, "run_times": ["r²SCAN ground state, with core levels and field gradients, in VASP, 2 runs (174 to 175 atoms): 725 to 909 s each on 16 vCPUs (AMD EPYC, Intel Xeon).", "LAK ground state, with core levels and field gradients, in VASP (175 atoms): 729 s on 16 vCPUs (Intel Xeon).", "HSE06 ground state, with core levels and field gradients, in VASP (175 atoms): 4,568 s on 16 vCPUs (AMD EPYC)."]}